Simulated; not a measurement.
{"formula": "HfO2", "space_group": "P2_1/c", "property": "a dopant's or impurity's charge states, levels and formation energy", "of": {"defect": "Zr on Hf's site"}, "series": ["Guests on Hf's site in HfO2 (P2_1/c)", "Zr on Hf's site in different crystals"], "results": {"r²SCAN": {"method": {"name": "r²SCAN supercell at one k-point, searched from several starting structures in PBEsol, corrected for its size, and set against HSE06's band edges, with the energies of the states that are stable or nearly so from a larger supercell of 144 atoms", "program": "VASP 6.6.1 for the supercells and the alignment of the band edges, and our DFT code for the host's permittivities, gap in HSE06 and competing phases, with our own scripts for the search, the relaxations and the size correction", "known_error": "As it's run here, against 33 measured levels of 4d and 5d metals on a site (21 in Si or Ge), this method was 0.18 eV off on average, or 14% of the gap (35% at worst), and mostly too high, where guessing mid-gap is 26% off. Any that it didn't find in the gap (5) count as at its edge. That passed our mark. The tests of the method as it's run here weren't blind: the calculation, and our rules for which values count, were refined after results on those cases had been seen, though nothing was fitted to them. Formation energies were checked only for 8 interstitial 3d metals in Si, and were 0.43 eV (16%) from measured ones on average, and mostly too low.", "formation_energies": "They are VASP's, all lowered by 0.20 eV, which is our DFT code's difference from it on single points at a charge of 0, each with its own elements. That is because VASP's PAW files here are lighter. At a charge of +2 the shifted energy still lies about 0.10 eV above our DFT code's."}, "values": {"host_band_gap_in_HSE06_eV": 5.68, "stable_charges": [0, -1, -2], "further_charges_may_be_stable": true, "transition_levels": [{"charges": "0/-1", "above_valence_band_eV": 5.38, "below_conduction_band_eV": 0.31}, {"charges": "-1/-2", "above_valence_band_eV": 5.63, "below_conduction_band_eV": 0.05}], "formation_energy_with_fermi_level_at_valence_band_top_eV": {"0": 0.01, "-2": 11.02}, "formation_energy_with_fermi_level_in_mid_gap_eV": 0.01, "growth_for_these_energies": {"favours_the_defect": "most", "chemical_potentials_from_elements_at_0_K_eV": {"Zr": -0.41, "Hf": -0.57}, "in_equilibrium_with": ["solid ZrO₂ from the Materials Project"]}, "unpaired_electrons": {"0": 0, "-1": 1, "-2": 0}}, "bader_charges": {"method": "Bader's partition of r²SCAN's density in our DFT code, on VASP's structures and spins, in units of e. They are usually much smaller than formal charges.", "by_the_cell's_charge": {"+2": {"guest": 2.67, "atom_that_it_replaces": 2.73, "nearest_neighbours": [{"element": "O", "count": 7, "mean_charge": -1.18, "in_the_perfect_crystal": -1.37}]}, "0": {"guest": 2.69, "atom_that_it_replaces": 2.73, "nearest_neighbours": [{"element": "O", "count": 7, "mean_charge": -1.36, "in_the_perfect_crystal": -1.37}]}, "−1": {"guest": 2.41, "atom_that_it_replaces": 2.73, "nearest_neighbours": [{"element": "O", "count": 7, "mean_charge": -1.38, "in_the_perfect_crystal": -1.37}]}, "−2": {"guest": 2.23, "atom_that_it_replaces": 2.73, "nearest_neighbours": [{"element": "O", "count": 7, "mean_charge": -1.38, "in_the_perfect_crystal": -1.37}]}}}, "second_code": {"method": "Our DFT code repeated the stable states in r²SCAN as single points on VASP's structures and spins, with its own PAW files and its own energies of the elements. It then searched each for a lower electronic state, with the spin free and the atoms held. The structures, the band edges, any change in a larger supercell and any hydrogen-like estimate are taken from the first calculation, so those aren't checked. For a localised carrier only the closed shell at its structure was repeated, since its energy is taken from that.", "levels_above_valence_band": {"(0/−1)": {"VASP_eV": 5.38, "dft_eV": 5.42, "difference_as_percent_of_the_gap": 0.7}, "(−1/−2)": {"VASP_eV": 5.63, "dft_eV": 5.65, "difference_as_percent_of_the_gap": 0.3}}, "formation_energy_from_the_elements_in_mid_gap": {"dft_eV": 0.17, "difference_as_percent": -52.8}, "search_by_charge": {"+2": "It found no state more than 0.05 eV lower.", "0": "It found no state more than 0.05 eV lower.", "−1": "It found no state more than 0.05 eV lower.", "−2": "It found no state more than 0.05 eV lower."}}, "g0w0": {"method": "Our DFT code ran G₀W₀ from r²SCAN, without spin–orbit coupling, on the host's own cell, with a k-mesh of 3×3×3, and on the defect's closed shells, with the supercell's 72 sites and one k-point. A closed shell's quasiparticle gives the level with the atoms held, and our own code corrects that for the cell's size, taking its charge as a point. VASP's energy of the relaxation that follows is added where an electron leaves, and subtracted where one arrives. A level that takes several electrons at once is the mean of its steps. These levels weren't converged in the cell's size or checked against measurements, and a d or f level can depend strongly on the functional from which G₀W₀ starts.", "host's_gap_eV": 6.11, "levels": {"(0/−1)": {"r²SCAN's_level_as_percent_of_HSE06's_gap": 95, "G₀W₀'s_level_above_its_valence_band_eV": 5.9, "as_percent_of_its_gap": 97, "steps": [{"from_charge": 0, "to_charge": -1, "G₀W₀'s_level_with_the_atoms_held_eV": 6.32, "r²SCAN's_relaxation_energy_in_the_first_supercell_eV": 0.4, "change_in_a_larger_supercell_eV": -0.02}]}, "(−1/−2)": {"doubt": "Our DFT code warned of this quasiparticle, or it mixes several of r²SCAN's orbitals.", "G₀W₀'s_level_above_its_valence_band_eV": 6.13, "as_percent_of_its_gap": 100, "steps": [{"from_charge": -2, "to_charge": -1, "G₀W₀'s_level_with_the_atoms_held_eV": 5.63, "r²SCAN's_relaxation_energy_in_the_first_supercell_eV": 0.56, "change_in_a_larger_supercell_eV": -0.06}]}}}}, "HSE06": {"method": {"name": "HSE06 supercell at one k-point, with the atoms relaxed from where r²SCAN left them after a search in PBEsol, and corrected for its size, with r²SCAN's changes of energy in a larger supercell of 144 atoms", "program": "Our DFT code, after the semilocal runs in VASP 6.6.1, with our own scripts for the search, the relaxations and the size correction", "known_error": "As it's run here, against 33 measured levels of 4d and 5d metals on a site (21 in Si or Ge), this method was 0.12 eV off on average, or 10% of the gap (32% at worst), and mostly too high, where guessing mid-gap is 26% off. Any that it didn't find in the gap (6) count as at its edge. That passed our mark. The tests of the method as it's run here weren't blind: the calculation, and our rules for which values count, were refined after results on those cases had been seen, though nothing was fitted to them."}, "values": {"host_band_gap_eV": 5.72, "stable_charges": [0, -1], "further_charges_may_be_stable": true, "transition_levels": [{"charges": "0/-1", "above_valence_band_eV": 5.58, "below_conduction_band_eV": 0.15}]}}, "DD-RSH-CAM": {"method": {"name": "DD-RSH-CAM supercell at one k-point, with the atoms relaxed from where r²SCAN left them after a search in PBEsol, and corrected for its size, with r²SCAN's changes of energy in a larger supercell of 144 atoms", "program": "Our DFT code, after the semilocal runs in VASP 6.6.1, with our own scripts for the search, the relaxations and the size correction", "known_error": "As it's run here, against 31 measured levels of 4d and 5d metals on a site (21 in Si or Ge), this method was 0.17 eV off on average, or 13% of the gap (32% at worst), and mostly too high, where guessing mid-gap is 25% off. Any that it didn't find in the gap (6) count as at its edge. That passed our mark. It gave no value for 2 more. The tests of the method as it's run here weren't blind: the calculation, and our rules for which values count, were refined after results on those cases had been seen, though nothing was fitted to them."}, "values": {"host_band_gap_eV": 6.84, "stable_charges": [0, -1, -2], "further_charges_may_be_stable": true, "transition_levels": [{"charges": "0/-1", "above_valence_band_eV": 6.34, "below_conduction_band_eV": 0.51}, {"charges": "-1/-2", "above_valence_band_eV": 6.62, "below_conduction_band_eV": 0.22}]}}}, "formation_energy_from_the_elements_in_mid_gap": {"about": "The guest comes from its element at 0 K, and any atom that it replaces returns to its own, so no compound limits their chemical potentials. The Fermi level is in the middle of HSE06's gap, and each method has its own lowest charge there. The elements have r²SCAN's structures and magnetic orders in each method, but for weak moments and moves worth under 0.05 eV, and any change that r²SCAN found in a larger supercell is added in each. Unless it's noted otherwise, the r²SCAN and rev-vdW-DF2 values are VASP's, shifted by our DFT code's difference from it on single points in r²SCAN. The HSE06 value comes from the same code and supercells as its levels, with no dispersion forces. The rev-vdW-DF2 value comes from single points in VASP on r²SCAN's structures and spins, at each charge within 0.5 eV of the lowest in r²SCAN. HSE06's and rev-vdW-DF2's formation energies haven't been checked against measurements. HSE06's value rests on elemental Hf and Zr, and a hybrid is poorly suited to a metal with partly filled d bands.", "r²SCAN": {"program": "VASP, shifted towards our DFT code", "charge": 0, "energy_eV": 0.17}, "HSE06": {"program": "our DFT code", "charge": 0, "energy_eV": 0.12, "by_charge_with_fermi_level_at_valence_band_top_eV": {"0": 0.12, "−1": 5.7}}, "rev-vdW-DF2": {"program": "VASP, shifted towards our DFT code", "charge": 0, "energy_eV": 0.14}, "agreement": {"on_the_sign": "they agree", "spread_eV": 0.05, "spread_as_percent_of_the_mean_size": 35}}, "explaining_quantities": {"about": "These are for the first supercell, and the charges that came out stable, except those whose energy is only an estimate. Each functional relaxes from the last one's structure, and stops once it's predicted to gain under 8 meV more (16 in r²SCAN, after its first step), so distances may be a few hundredths of an Å off its own minimum, or still the last one's. One k-point can split bonds that should be equal, by as much as 6% for a soft centre in a narrow gap, and so a splitting of that size doesn't show a real distortion. A guest's move off its site may be false too. Orbitals are Kohn–Sham ones at the supercell's one k-point, which misses the band edges, and count from that functional's own valence-band top with no correction for the cell's charge, so they aren't transition levels. The nearest atoms needn't all be bonded.", "host_band_edges_on_r²SCAN's_structure_with_the_mean_potentials_aligned": {"r²SCAN": {"valence_band_top_eV": 0.0, "conduction_band_bottom_eV": 4.55}, "HSE06": {"valence_band_top_eV": -0.7, "conduction_band_bottom_eV": 4.98}}, "host_static_permittivity_in_r²SCAN_principal_values": [14.6, 18.2, 20.1], "r²SCAN": {"moments_and_shares": "within VASP's atomic spheres", "nearest_atoms_of_the_replaced_atom_Å": {"O": [2.04, 2.05, 2.13, 2.14, 2.16, 2.24, 2.25]}, "by_charge": {"+2": {"is_settled": false, "no_atom_moved_in_this_functional": true, "nearest_atoms_Å": {"O": [2.05, 2.06, 2.1, 2.13, 2.18, 2.19, 2.29]}, "guest_off_its_site_Å": 0.21, "largest_move_of_a_host_atom_Å": 0.95, "the_cell's_moment_μB": 0, "highest_filled_orbital": {"eV": -0.11, "percent_on_the_guest": 0}, "lowest_empty_orbital": {"eV": 3.32, "percent_on_the_guest": 2}}, "+1": {"is_settled": false, "nearest_atoms_Å": {"O": [2.05, 2.07, 2.11, 2.18, 2.23, 2.24, 2.25]}, "guest_off_its_site_Å": 0.06, "largest_move_of_a_host_atom_Å": 0.1, "percent_of_the_trapped_carrier_on_the_guest": 0}, "0": {"no_atom_moved_in_this_functional": true, "nearest_atoms_Å": {"O": [2.05, 2.06, 2.15, 2.16, 2.18, 2.26, 2.27]}, "guest_off_its_site_Å": 0.01, "largest_move_of_a_host_atom_Å": 0.02, "the_cell's_moment_μB": 0, "highest_filled_orbital": {"eV": -0.07, "percent_on_the_guest": 0}, "lowest_empty_orbital": {"eV": 4.74, "percent_on_the_guest": 28}}, "-1": {"nearest_atoms_Å": {"O": [2.1, 2.13, 2.15, 2.21, 2.24, 2.27, 2.28]}, "guest_off_its_site_Å": 0.05, "largest_move_of_a_host_atom_Å": 0.15, "the_cell's_moment_μB": 1, "moment_on_the_guest_μB": 0.39, "highest_filled_orbital": {"eV": 4.42, "percent_on_the_guest": 45}, "lowest_empty_orbital": {"eV": 4.84, "percent_on_the_guest": 0}}, "-2": {"nearest_atoms_Å": {"O": [2.11, 2.12, 2.18, 2.28, 2.28, 2.29, 2.29]}, "guest_off_its_site_Å": 0.15, "largest_move_of_a_host_atom_Å": 0.3, "the_cell's_moment_μB": 0, "highest_filled_orbital": {"eV": 4.42, "percent_on_the_guest": 32}, "lowest_empty_orbital": {"eV": 4.84, "percent_on_the_guest": 1}}}}, "HSE06": {"moments_and_shares": "Hirshfeld's and Voronoi's, in our DFT code", "nearest_atoms_of_the_replaced_atom_Å": {"O": [2.04, 2.05, 2.13, 2.14, 2.16, 2.24, 2.25]}, "by_charge": {"+2": {"is_settled": false, "nearest_atoms_Å": {"O": [2.04, 2.05, 2.09, 2.12, 2.17, 2.18, 2.25]}, "guest_off_its_site_Å": 0.2, "largest_move_of_a_host_atom_Å": 0.96, "the_cell's_moment_μB": 0, "highest_filled_orbital": {"eV": -0.08, "percent_on_the_guest": 0}, "lowest_empty_orbital": {"eV": 5.29, "percent_on_the_guest": 4}}, "0": {"nearest_atoms_Å": {"O": [2.04, 2.05, 2.14, 2.14, 2.16, 2.25, 2.26]}, "guest_off_its_site_Å": 0.01, "largest_move_of_a_host_atom_Å": 0.01, "the_cell's_moment_μB": 0, "highest_filled_orbital": {"eV": -0.06, "percent_on_the_guest": 0}, "lowest_empty_orbital": {"eV": 5.95, "percent_on_the_guest": 16}}, "-1": {"nearest_atoms_Å": {"O": [2.1, 2.13, 2.13, 2.22, 2.24, 2.27, 2.28]}, "guest_off_its_site_Å": 0.08, "largest_move_of_a_host_atom_Å": 0.17, "the_cell's_moment_μB": 1, "moment_on_the_guest_μB": 0.48, "highest_filled_orbital": {"eV": 4.88, "percent_on_the_guest": 41}, "lowest_empty_orbital": {"eV": 6.01, "percent_on_the_guest": 0}}}}, "DD-RSH-CAM": {"moments_and_shares": "Hirshfeld's and Voronoi's, in our DFT code", "nearest_atoms_of_the_replaced_atom_Å": {"O": [2.05, 2.05, 2.13, 2.14, 2.15, 2.24, 2.25]}, "by_charge": {"+2": {"is_settled": false, "nearest_atoms_Å": {"O": [2.04, 2.05, 2.09, 2.11, 2.17, 2.18, 2.25]}, "guest_off_its_site_Å": 0.21, "largest_move_of_a_host_atom_Å": 0.97, "the_cell's_moment_μB": 0, "highest_filled_orbital": {"eV": -0.09, "percent_on_the_guest": 0}, "lowest_empty_orbital": {"eV": 6.52, "percent_on_the_guest": 6}}, "0": {"nearest_atoms_Å": {"O": [2.03, 2.04, 2.13, 2.14, 2.16, 2.25, 2.26]}, "guest_off_its_site_Å": 0.01, "largest_move_of_a_host_atom_Å": 0.01, "the_cell's_moment_μB": 0, "highest_filled_orbital": {"eV": -0.08, "percent_on_the_guest": 0}, "lowest_empty_orbital": {"eV": 7.07, "percent_on_the_guest": 15}}, "-1": {"nearest_atoms_Å": {"O": [2.11, 2.13, 2.13, 2.22, 2.24, 2.28, 2.29]}, "guest_off_its_site_Å": 0.07, "largest_move_of_a_host_atom_Å": 0.17, "the_cell's_moment_μB": 1, "moment_on_the_guest_μB": 0.53, "highest_filled_orbital": {"eV": 5.21, "percent_on_the_guest": 46}, "lowest_empty_orbital": {"eV": 7.13, "percent_on_the_guest": 0}}, "-2": {"nearest_atoms_Å": {"O": [2.08, 2.09, 2.19, 2.27, 2.28, 2.32, 2.32]}, "guest_off_its_site_Å": 0.19, "largest_move_of_a_host_atom_Å": 0.33, "the_cell's_moment_μB": 0, "highest_filled_orbital": {"eV": 5.33, "percent_on_the_guest": 27}, "lowest_empty_orbital": {"eV": 7.13, "percent_on_the_guest": 0}}}}}, "structure": {"host": {"relaxed_in": "r²SCAN", "relaxed_by": "our DFT code", "cell": {"a": 5.113, "b": 5.182, "c": 5.295, "beta": 99.47}, "sites": [["Hf", "4e", 0.2237, 0.0419, 0.2917], ["O", "4e", 0.052, 0.7423, 0.5215], ["O", "4e", 0.4299, 0.1661, 0.6561]], "starting_structure": "a measured one from the Crystallography Open Database"}, "defect_in_r²SCAN": {"supercell_vectors_Å": [[5.978, -5.182, -5.23], [5.978, 5.182, -5.23], [3.385, 0.0, 10.441]], "the_16_nearest_atoms_from_the_guest_by_charge_Å": {"+2, not settled": [["O", -0.58, -1.36, -1.42], ["O", 1.83, -0.89, 0.3], ["O", -0.99, -1.38, 1.25], ["O", 1.19, 1.75, 0.23], ["O", -1.45, 1.26, 1.04], ["O", -0.84, 1.21, -1.62], ["O", 1.11, 1.17, 1.62], ["Hf", -2.15, -2.47, -0.42], ["Hf", -2.6, -0.29, 2.24], ["Hf", 2.69, -0.29, 2.17], ["O", -3.31, -0.98, 0.37], ["Hf", -2.08, 2.78, -0.41], ["Hf", -1.67, -0.27, -3.06], ["Hf", -0.4, 2.43, 2.62], ["O", 1.36, -1.65, 2.9], ["Hf", 0.47, 2.42, -2.74]], "+1, not settled": [["O", 1.18, 1.55, -0.63], ["O", 1.76, -1.05, 0.34], ["O", -0.64, -1.46, -1.39], ["O", -1.53, 1.16, 1.04], ["O", -1.06, -1.51, 1.26], ["O", -1.13, 1.07, -1.61], ["O", 0.81, 0.71, 1.97], ["Hf", 0.44, 2.21, -2.56], ["Hf", -2.21, -2.57, -0.4], ["Hf", 2.58, -0.43, 2.22], ["Hf", -2.2, 2.63, -0.39], ["Hf", -2.65, -0.4, 2.22], ["Hf", -1.77, -0.41, -3.02], ["Hf", -0.48, 2.25, 2.68], ["O", -3.38, -1.05, 0.33], ["O", 1.28, -1.84, 2.92]], "0": [["O", 1.17, 1.52, -0.71], ["O", 1.73, -1.09, 0.29], ["O", -0.66, -1.48, -1.41], ["O", 0.74, 0.65, 1.91], ["O", -1.58, 1.13, 0.99], ["O", -1.15, 1.05, -1.64], ["O", -1.1, -1.57, 1.22], ["Hf", 2.46, -0.44, 2.18], ["Hf", 0.43, 2.16, -2.61], ["Hf", -0.44, 2.16, 2.62], ["Hf", -2.22, 2.59, -0.43], ["Hf", -2.23, -2.6, -0.43], ["Hf", -2.66, -0.44, 2.18], ["Hf", -1.79, -0.44, -3.04], ["O", -3.4, -1.08, 0.29], ["O", 2.15, -1.94, -2.33]], "-1": [["O", 1.25, 1.5, -0.77], ["O", 1.8, -1.11, 0.26], ["O", 0.76, 0.6, 1.92], ["O", -0.63, -1.53, -1.46], ["O", -1.66, 1.1, 1.03], ["O", -1.12, 1.02, -1.69], ["O", -1.06, -1.63, 1.2], ["Hf", 2.49, -0.47, 2.14], ["Hf", -2.15, 2.54, -0.45], ["Hf", -0.41, 2.12, 2.59], ["Hf", -2.6, -0.46, 2.16], ["Hf", 0.48, 2.12, -2.63], ["Hf", -2.18, -2.62, -0.45], ["O", -3.36, -1.11, 0.26], ["Hf", -1.74, -0.47, -3.06], ["O", 1.33, -1.98, 2.87]], "-2": [["O", 0.78, 0.49, 1.9], ["O", 1.34, 1.39, -0.86], ["O", 1.84, -1.16, 0.21], ["O", -1.1, 0.94, -1.76], ["O", -0.6, -1.6, -1.51], ["O", -1.76, 1.02, 1.04], ["O", -1.01, -1.71, 1.13], ["Hf", -2.06, 2.44, -0.47], ["Hf", -0.4, 2.04, 2.49], ["Hf", 2.52, -0.55, 2.08], ["Hf", -2.56, -0.55, 2.11], ["Hf", 0.52, 2.04, -2.68], ["Hf", -2.13, -2.69, -0.5], ["O", -3.32, -1.2, 0.21], ["Hf", -1.7, -0.56, -3.11], ["O", 1.37, -2.08, 2.81]]}}}, "notes": {"on all the methods": ["Charges from +2 to −2 were calculated, in a supercell of 72 atoms whose images lie 9.5 Å apart. There, at one mean-value k-point, away from Γ, VASP relaxed 80 defect structures with PBEsol, and then, with r²SCAN, the best at each charge that the defect held. A relaxation stops, often at its first step in the second functional, once it is predicted to gain under 4 meV more in the first or 8 meV in the second (16 after its first step), and that gain is counted. One that runs out of steps may have up to 50 meV left. The size correction (after Kumagai and Oba) uses a static permittivity of 15 to 20 by axis. Of the structures in PBEsol, 32 began from random distortions, at charges of +2, 0, −1 and −2, and twelve of these came to no usable end. Where PBEsol left other forms near the best there, the lowest few were relaxed in r²SCAN too. That stage found no clearly lower state that is counted.", "An electron that might trap itself beside it wasn't sought.", "This Zr has no valence electron left to give once the defect's charge is 0, so at +2 the further holes are on the host's atoms.", "Only the nearest neighbours are listed, so longer bonds may be left out.", "Every value leaves out spin–orbit coupling, which in r²SCAN hardly changes the host's gap.", "The host was relaxed with its symmetry kept. On a coarser k-mesh that both codes took, VASP's gap with the supercell's PAW files differs from our DFT code's in HSE06 by −0.087 eV (−1.5%), and in DD-RSH-CAM by −0.165 eV (−2.4%). The conduction-band bottom is set by our DFT code's gap, so depths below it from VASP's cells would change by as much against VASP's own.", "DD-RSH-CAM's share of exact exchange comes from the electronic permittivity in r²SCAN, and wasn't made self-consistent. Fitted to the screening in the random-phase approximation on r²SCAN's bands, its inverse range is 1.51 Å⁻¹.", "The search can still miss a lower structure. In 91 settled defects of a random sample, twelve further random starting structures at each charge that they held lowered the least energy at some Fermi level by over 0.1 eV in 11, in r²SCAN's first supercell. The median of those falls was 0.4 eV (17% of the gap), and the largest 1.9 eV. Counting unstable charges too, 27 of 424 states fell by over 0.1 eV. This record's values include no such further random structures.", "To scale any error here, 0.1 eV is 1.8% of this crystal's gap in HSE06. The tests and other runs of ours that the methods' notes cite mostly used earlier builds of the programs."], "on r²SCAN": ["Aligned by the mean electrostatic potential, HSE06's valence-band top lies 0.70 eV below r²SCAN's, and its conduction-band bottom 0.43 eV above r²SCAN's, whose gap is 4.55 eV with the supercell's settings. Unless it is said below, a deep level stays put while those edges move, so its depth changes by that edge's shift.", "With r²SCAN, VASP also relaxed the states that are stable or nearly so in a larger supercell, of 144 atoms whose images lie 12.4 Å apart, and corrected them likewise. That changed their energies by +0.08 eV at +2, +0.01 eV at +1 with the hole trapped, 0.00 eV at 0, −0.02 eV at −1 and −0.08 eV at −2. The results include those changes, while the structures are the first cell's. Any other charge takes the change of the nearest one that was repeated without a trapped carrier. Counting from the valence-band top, the first cell alone gave (+2/+1) at 0.29 eV; (+1/0) at 0.38 eV; (0/−1) at 5.40 eV. Not all of that is settled.", "At a charge of 0, it has 7 O at 2.05 to 2.27 Å, where Hf had 7 O at 2.04 to 2.25 Å. At a charge of −1, with one unpaired electron and 49% of the atoms' spin on one Zr, it has 7 O at 2.10 to 2.28 Å, where Hf had 7 O at 2.04 to 2.25 Å. At a charge of +2, it has 7 O at 2.05 to 2.29 Å, where Hf had 7 O at 2.04 to 2.25 Å, and one O atom has moved 0.9 Å off its site, and two O have formed a bond of 1.50 Å. At a charge of −2, it has 7 O at 2.11 to 2.29 Å, where Hf had 7 O at 2.04 to 2.25 Å. At a charge of +1 the defect has the localised hole. 53% of its orbital is on one O, with 18% in all on two more O nearby. The first O's 2 bonds to Hf, of 2.04 Å, lengthen by between 0.06 and 0.09 Å, and its bond to Zr, of 2.16 Å, lengthens by 0.10 Å.", "The following capture's numbers are only for information, and aren't settled, since the energy of one of its two charges isn't. At a charge of +1 the defect can capture an electron from the conduction-band bottom, which frees 5.31 eV. The atoms then move, by 2.2 amu^½ Å in mass-weighted distance, and give 0.94 eV to phonons, so the emission peaks at 4.37 eV. That relaxation includes its change of +0.19 eV from the first supercell to the larger one in r²SCAN. Of the first supercell's 0.75 eV, 0.28 eV is the correction for the cell's size, mostly for the ions' polarisation beyond it. The motion and its forces are only those within the cell. By the forces that set off that motion, the phonons' mean energy is 51 meV, and so the Huang–Rhys factor is 19. That makes the band 0.52 eV wide at half its height in the cold, and 0.59 eV at 300 K. The two states' parabolas cross 5.1 eV up, which is the classical barrier to capture without light. Any error in HSE06's gap passes into these energies.", "Where Zr has a partly filled d or f shell, its levels are less sure, since r²SCAN misplaces such a shell. That near the conduction-band bottom, and at so high a charge, (−1/−2) may not lie in the gap at all, given the error of the correction for the cell's size.", "At a charge of +2, some of the holes are in a bond between the host's own O atoms. In r²SCAN the lowest such bond that we found in the perfect crystal, calculated likewise, has its own level (+2/0) 0.30 eV above the valence-band top. The defect's state in r²SCAN lies about as low as it would with such holes in such bonds far away, so they are taken as the host's, and that method counts no charge from +2 up. A hole traps itself beside it by 0.37 eV, and in the perfect crystal by 0.40 eV, so the defect hardly binds it, and the energy and levels at a charge of +1 aren't counted. Whether a charge more positive than 0 is stable isn't known, since that turns on an energy that this method can't give.", "These numbers aren't settled, and are only for information. With the Fermi level at the valence-band top, the formation energy came out at −0.58 eV at a charge of +2 and −0.36 eV at +1. A localised carrier's energy is from an orbital of the distorted cell without it, and moves with its band edge from r²SCAN to HSE06. Counted from the valence-band top, the runs put the level (+2/+1) at 0.22 eV and the level (+1/0) at 0.37 eV.", "O₂ is taken as no richer than at 1000 K and 1 bar, and all else is at 0 K. With the Fermi level less than 0.30 eV below the conduction-band bottom its energy is below zero, so it would form until it had pushed the Fermi level back.", "The level (0/−1) lies inside r²SCAN's own conduction band, and would leave the gap if it moved with that edge to HSE06's. The level (−1/−2) lies inside r²SCAN's own conduction band, and would leave the gap if it moved with that edge to HSE06's. HSE06 often makes so wide a gap too narrow, by a few tenths of an eV or, in the widest, by over 2 eV, so levels may lie further from one edge or both than is given, and one just inside the true gap may be missed. The edges' error also passes into the formation energies of charged states, and of those with a shallow or localised carrier.", "The chemical potentials rest on energies at 0 K in r²SCAN, by our DFT code, of the elements, the host and any competing phases, each relaxed within its symmetry and searched for lower magnetic states in small cells. Those phases were picked from lists of known and predicted crystals by earlier calculations and learned potentials' estimates, so one may have been missed. Unmeasured cells that seem to be only the host with a little of the guest weren't counted.", "The formation energy depends only on the difference between the two chemical potentials, and other pairs may give the same."], "on HSE06": ["Our DFT code then relaxed the perfect cell and five of the defect's structures in HSE06, on the same lattice. The perfect cell's atoms hardly moved. The valence-band top and the gap of 5.72 eV are HSE06's by our DFT code for the crystal's own cell, whose atoms were relaxed likewise, but on a k-mesh and with its symmetry kept. That widened the gap by 0.04 eV.", "The study in r²SCAN has these doubts. At a charge of +2, some of the holes are in a bond between the host's own O atoms. In r²SCAN the lowest such bond that we found in the perfect crystal, calculated likewise, has its own level (+2/0) 0.30 eV above the valence-band top. The defect's state in r²SCAN lies about as low as it would with such holes in such bonds far away, so they are taken as the host's, and that method counts no charge from +2 up. A hole traps itself beside it by 0.37 eV, and in the perfect crystal by 0.40 eV, so the defect hardly binds it, and the energy and levels at a charge of +1 aren't counted. Whether a charge more positive than 0 is stable isn't known, since that turns on an energy that this method can't give. The hybrid started only from its structures, so a level beside a charge of +1 isn't settled here either.", "At a charge of +2, some of the holes are in a bond between the host's own O atoms. In HSE06 the lowest such bond that we found in the perfect crystal, calculated likewise, has its own level (+2/0) 0.48 eV above the valence-band top. The defect's state in HSE06 lies about as low as it would with such holes in such bonds far away, so they are taken as the host's, and that method counts no charge from +2 up. Whether a charge more positive than 0 is stable isn't known.", "At each structure's end our DFT code searched for a lower electronic state, with the net spin free. The atoms were held in that search, so it can miss a state that is lower only once they have moved. For the states that count it found none more than 0.03 eV lower.", "With r²SCAN, VASP also relaxed the states that are stable or nearly so in a larger supercell, of 144 atoms whose images lie 12.4 Å apart, and corrected them likewise. That changed their energies by +0.08 eV at +2, +0.01 eV at +1, 0.00 eV at 0, −0.02 eV at −1 and −0.08 eV at −2. HSE06 wasn't run in that cell, and its energies at those charges are given the same changes. Any other charge takes the change of the nearest one that was repeated without a trapped carrier. Where its own hole is spread and not trapped, that state takes the change of the one without it.", "As the Fermi level rises through the gap, the defect's charge seems to go from +2 to 0, then −1. (+2/0) isn't settled, and came out 0.49 eV above the valence-band top and 5.23 eV below the conduction-band bottom. It takes more than one electron at once (negative U), and there the charge +1 lies 0.35 eV higher. (0/−1) lies 5.58 eV above the valence-band top and 0.15 eV below the conduction-band bottom.", "Counting from the valence-band top, the study from r²SCAN's energies, in HSE06's gap of 5.68 eV on r²SCAN's structure, has (+2/+1) at 0.22 eV; (+1/0) at 0.37 eV; (0/−1) at 5.38 eV; (−1/−2) at 5.63 eV. That study's energy at a charge of +1 isn't plain r²SCAN's, whose self-interaction tends to spread a carrier. The trapped hole's energy is taken from its orbital, as calculated in the same structure without that carrier. Not all of that study's levels are settled.", "At a charge of 0, it has 7 O at 2.04 to 2.26 Å, where Hf had 7 O at 2.04 to 2.24 Å. At a charge of −1, with one unpaired electron and 48% of the atoms' spin on one Zr, it has 7 O at 2.10 to 2.28 Å, where Hf had 7 O at 2.04 to 2.24 Å. At a charge of +2, it has 7 O at 2.04 to 2.25 Å, where Hf had 7 O at 2.04 to 2.24 Å, and one O atom has moved 1.0 Å off its site, and two O have formed a bond of 1.44 Å.", "The defect's own relaxation in HSE06 gained 0.06 eV at +2, 0.04 eV at +1, 0.01 eV at 0, 0.02 eV at −1 and 0.04 eV at −2. With self-interaction taken out, the study in r²SCAN traps a hole 0.37 eV from the valence-band top, at a charge of +1. Methods can differ by half an eV or more on such a carrier, even on one structure.", "The following capture's numbers are only for information, and aren't settled, since one of its two states isn't counted as stable. Of that relaxation, 0.32 eV is the correction for the cell's size, mostly for the ions' polarisation beyond it. The motion and its forces are only those within the cell. By the forces that set off that motion, the phonons' mean energy is 54 meV, and so the Huang–Rhys factor is 79. That makes the band 1.13 eV wide at half its height in the cold, and 1.28 eV at 300 K. The two states' parabolas cross 0.02 eV up, which is the classical barrier to capture without light. Any error in HSE06's gap passes into these energies. That isn't among the levels above, since the state at a charge of +1 misses being stable by 0.35 eV where it comes nearest. In that state, with one unpaired electron and 70% of the atoms' spin on one O, it has 7 O at 2.03 to 2.27 Å, where Hf had 7 O at 2.04 to 2.24 Å.", "Where Zr has a partly filled d or f shell, its levels are less sure, since its starting structures and spins come from semilocal functionals, and a hybrid too can misplace such a shell.", "HSE06 often makes so wide a gap too narrow, by a few tenths of an eV or, in the widest, by over 2 eV, so levels may lie further from one edge or both than is given, and one just inside the true gap may be missed."], "on DD-RSH-CAM": ["Our DFT code then relaxed the perfect cell and five of the defect's structures in DD-RSH-CAM, on the same lattice. The perfect cell's atoms moved by up to 0.02 Å, which gained 0.04 eV, and the defect's structures were given the same moves beforehand. The valence-band top and the gap of 6.84 eV are DD-RSH-CAM's by our DFT code for the crystal's own cell, whose atoms were relaxed likewise, but on a k-mesh and with its symmetry kept. That widened the gap by 0.09 eV. DD-RSH-CAM's share of exact exchange falls from 100% at short range to 22% at long range, which is the inverse of the crystal's electronic permittivity, and is half way between at 0.3 Å. Where a band edge is made of d levels whose shell isn't full, DD-RSH-CAM's gap can be far too wide: by 1 to 3 eV in the monoxides from MnO to NiO (Liu et al., 2020, J. Phys.: Condens. Matter 32, 015502). In our tests it is 0.7 eV too wide in TiO₂, whose shell is empty, and in LiCoO₂, whose cobalt has no moment, it is 6.5 eV where HSE06 gives 4.2.", "The study in r²SCAN has these doubts. At a charge of +2, some of the holes are in a bond between the host's own O atoms. In r²SCAN the lowest such bond that we found in the perfect crystal, calculated likewise, has its own level (+2/0) 0.30 eV above the valence-band top. The defect's state in r²SCAN lies about as low as it would with such holes in such bonds far away, so they are taken as the host's, and that method counts no charge from +2 up. A hole traps itself beside it by 0.37 eV, and in the perfect crystal by 0.40 eV, so the defect hardly binds it, and the energy and levels at a charge of +1 aren't counted. Whether a charge more positive than 0 is stable isn't known, since that turns on an energy that this method can't give. The hybrid started only from its structures, so a level beside a charge of +1 isn't settled here either.", "At a charge of +2, some of the holes are in a bond between the host's own O atoms. In DD-RSH-CAM the lowest such bond that we found in the perfect crystal, calculated likewise, has its own level (+2/0) 1.22 eV above the valence-band top. The defect's state in DD-RSH-CAM lies about as low as it would with such holes in such bonds far away, so they are taken as the host's, and that method counts no charge from +2 up. Whether a charge more positive than 0 is stable isn't known.", "At each structure's end our DFT code searched for a lower electronic state, with the net spin free. The atoms were held in that search, so it can miss a state that is lower only once they have moved. For the states that count it found none more than 0.03 eV lower.", "With r²SCAN, VASP also relaxed the states that are stable or nearly so in a larger supercell, of 144 atoms whose images lie 12.4 Å apart, and corrected them likewise. That changed their energies by +0.08 eV at +2, +0.01 eV at +1, 0.00 eV at 0, −0.02 eV at −1 and −0.08 eV at −2. DD-RSH-CAM wasn't run in that cell, and its energies at those charges are given the same changes. Any other charge takes the change of the nearest one that was repeated without a trapped carrier. Where its own hole is spread and not trapped, that state takes the change of the one without it.", "As the Fermi level rises through the gap, the defect's charge seems to go from +2 to 0, then −1, then −2. (+2/0) isn't settled, and came out 1.23 eV above the valence-band top and 5.62 eV below the conduction-band bottom. It takes more than one electron at once (negative U), and there the charge +1 lies 0.22 eV higher. (0/−1) lies 6.34 eV above the valence-band top and 0.51 eV below the conduction-band bottom. (−1/−2) lies 6.62 eV above the valence-band top and 0.22 eV below the conduction-band bottom.", "Counting from the valence-band top, the study from r²SCAN's energies, in HSE06's gap of 5.7 eV, has (+2/+1) at 0.22 eV; (+1/0) at 0.37 eV; (0/−1) at 5.38 eV; (−1/−2) at 5.63 eV. That puts (+2/+1) 5.47 eV, (+1/0) 5.31 eV, (0/−1) 0.31 eV and (−1/−2) 0.05 eV below HSE06's conduction-band bottom. That study's energy at a charge of +1 isn't plain r²SCAN's, whose self-interaction tends to spread a carrier. The trapped hole's energy is taken from its orbital, as calculated in the same structure without that carrier. Not all of that study's levels are settled.", "At a charge of 0, it has 7 O at 2.03 to 2.26 Å, where Hf had 7 O at 2.04 to 2.25 Å. At a charge of −1, with one unpaired electron and 53% of the atoms' spin on one Zr, it has 7 O at 2.11 to 2.29 Å, where Hf had 7 O at 2.04 to 2.25 Å. At a charge of +2, it has 7 O at 2.04 to 2.25 Å, where Hf had 7 O at 2.04 to 2.25 Å, and one O atom has moved 1.0 Å off its site, and two O have formed a bond of 1.43 Å. At a charge of −2, it has 7 O at 2.08 to 2.32 Å, where Hf had 7 O at 2.04 to 2.25 Å.", "The defect's own relaxation in DD-RSH-CAM gained 0.08 eV at +2, 0.14 eV at +1, 0.01 eV at 0, 0.02 eV at −1 and 0.07 eV at −2. With self-interaction taken out, the study in r²SCAN traps a hole 0.37 eV from the valence-band top, at a charge of +1. Methods can differ by half an eV or more on such a carrier, even on one structure.", "The following capture's numbers are only for information, and aren't settled, since one of its two states isn't counted as stable. Of that relaxation, 0.32 eV is the correction for the cell's size, mostly for the ions' polarisation beyond it. The motion and its forces are only those within the cell. By the forces that set off that motion, the phonons' mean energy is 46 meV, and so the Huang–Rhys factor is 99. That makes the band 1.07 eV wide at half its height in the cold, and 1.27 eV at 300 K. The two states' parabolas cross 0.04 eV up, which is the classical barrier to capture without light. Any error in DD-RSH-CAM's gap passes into these energies. That isn't among the levels above, since the state at a charge of +1 misses being stable by 0.22 eV where it comes nearest. In that state, with one unpaired electron and 82% of the atoms' spin on one O, it has 7 O at 2.04 to 2.28 Å, where Hf had 7 O at 2.04 to 2.25 Å.", "Where Zr has a partly filled d or f shell, its levels are less sure, since its starting structures and spins come from semilocal functionals, and a hybrid too can misplace such a shell. That near the conduction-band bottom, and at so high a charge, (−1/−2) may not lie in the gap at all, given the error of the correction for the cell's size."]}, "run_times": ["HSE06 single point, with a search for lower states, in our DFT code (72 atoms): 380 s on 8 vCPUs (AMD EPYC).", "HSE06 relaxation, with a search for lower states, in our DFT code, 4 runs (72 atoms): 234 to 1,520 s each on 8 vCPUs (AMD EPYC, Intel Xeon).", "HSE06 band edges of the host in our DFT code (12 atoms): 18 s on 16 vCPUs (AMD EPYC).", "HSE06 relaxation of the host's own cell in our DFT code (12 atoms): 77 s on 8 vCPUs (AMD EPYC).", "HSE06 band edges of the host in our DFT code (12 atoms): 34 s on 8 vCPUs (AMD EPYC).", "HSE06 relaxation, with a search for lower states, in our DFT code, 2 runs (72 atoms): 26 to 31 s each on one H200.", "DD-RSH-CAM single point, with a search for lower states, in our DFT code (72 atoms): 658 s on 8 vCPUs (AMD EPYC).", "DD-RSH-CAM relaxation, with a search for lower states, in our DFT code, 4 runs (72 atoms): 457 to 3,910 s each on 8 vCPUs (AMD EPYC, Intel Xeon).", "DD-RSH-CAM band edges of the host in our DFT code (12 atoms): 44 s on 16 vCPUs (AMD EPYC).", "DD-RSH-CAM relaxation of the host's own cell in our DFT code (12 atoms): 110 s on 8 vCPUs (AMD EPYC).", "DD-RSH-CAM band edges of the host in our DFT code (12 atoms): 155 s on 8 vCPUs (Intel Xeon).", "DD-RSH-CAM relaxation, with a search for lower states, in our DFT code, 2 runs (72 atoms): 40 to 41 s each on one H200.", "HSE06 single point, with a search for lower states, in our DFT code (72 atoms): 26 s on one H100.", "DD-RSH-CAM single point, with a search for lower states, in our DFT code (72 atoms): 27 s on one H200.", "HSE06 single point of a reference in our DFT code, 2 runs (2 atoms): 41 to 61 s each on 8 vCPUs (AMD EPYC).", "r²SCAN single point, with a search for lower states, in our DFT code, 6 runs (72 atoms): 57 to 256 s each on 8 vCPUs (AMD EPYC, Intel Xeon).", "r²SCAN single point of a reference in our DFT code, 2 runs (2 atoms): 7 to 8 s each on 8 vCPUs (AMD EPYC).", "G₀W₀ of the host in our DFT code (12 atoms): 7 s on 32 vCPUs (AMD EPYC).", "G₀W₀ of a doped supercell in our DFT code, 2 runs (72 atoms): 70 to 82 s each on 16 vCPUs (AMD EPYC)."]}